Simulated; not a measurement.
{"formula": "BaMnGeS4", "space_group": "Fdd2", "property": "band gap", "method": {"name": "HSE06, without phonons or spin–orbit coupling", "program": "dft", "known_error": "In our tests on eight chalcogenides of divalent manganese, HSE06 missed the measured gap by 0.3 eV on average, and was about 1 eV too narrow in the one oxide."}, "notes": ["Excitations within a partly filled d shell can absorb light far below this gap.", "The remaining notes are on the crystal's structure and ground state.", "r²SCAN+rVV10 can choose the wrong magnetic order, or give one to a crystal that really has none."], "values": {"band_gap_eV": 3.19, "gap_type": "direct", "valence_top_at": "Γ", "conduction_bottom_at": "Γ", "least_direct_gap_eV": 3.19}, "structure": {"cell": {"a": 21.155, "b": 21.721, "c": 12.515}, "sites": [["Ba", "8a", 0, 0, 0], ["Ba", "8a", 0, 0, 0.4917], ["Ba", "16b", 0.0029, 0.2487, 0.9958], ["Mn", "16b", 0.0757, 0.3743, 0.2852], ["Mn", "16b", 0.1112, 0.3764, 0.7528], ["Ge", "16b", 0.0684, 0.1252, 0.2069], ["Ge", "16b", 0.1114, 0.1252, 0.7479], ["S", "16b", 0.0264, 0.3749, 0.6293], ["S", "16b", 0.0309, 0.1239, 0.8602], ["S", "16b", 0.049, 0.1265, 0.38], ["S", "16b", 0.0521, 0.3753, 0.0999], ["S", "16b", 0.1181, 0.0459, 0.6355], ["S", "16b", 0.1174, 0.2056, 0.6379], ["S", "16b", 0.1199, 0.0446, 0.1399], ["S", "16b", 0.1204, 0.2047, 0.1376]], "relaxed_in": "r²SCAN+rVV10", "starting_structure": "a guess, made by putting other elements into another crystal's structure, and relaxing or resizing it with learned potentials"}, "ground_state": {"method": "r²SCAN+rVV10", "program": "dft", "energy_above_hull_meV_per_atom": 0, "band_gap_eV": 2.14, "magnetic_order": "antiferromagnetic"}, "run_times": {"this_property": ["HSE06 single point (56 atoms, 4 k-points, spin-polarised): 2.0 min on 32 vCPUs (Intel Xeon)."]}}